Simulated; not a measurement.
{"property": "migration barrier of a dopant or an impurity", "host": "YOF", "host_structure": "rhombohedral", "guest": "Ga", "defect": "interstitial Ga", "charge": 3, "unpaired_electrons": 0, "choice_of_charge": "A rough first look in r²SCAN tried the charges +3 and +1. This one was taken as the lowest of those over part of the gap. It needn't be the stable one at a given Fermi level.", "definition": "The highest point of the lowest path that was found on which the guest can travel without end in at least one direction, counted from the defect's lowest form (a form is a relaxed local minimum), at a fixed charge and spin. As for diffusion in equilibrium, the path needn't pass through that form, though a guest that starts there has to get out of it first. The guest may take a host atom's site while that atom stays beside it (within 3.3 Å for the lowest form, unless the path has a lower one, and about 4.7 Å on the way, or 0.3 Å more in the larger cell). It leaves out the energy to form the defect, and any trapping at others.", "method": "Plane-wave PAW DFT in our DFT code, on the host's r²SCAN lattice, with the supercell fixed and all atoms free. Forms were relaxed from many starts and joined by climbing-image elastic bands, in r²SCAN at 420 eV, in 96 sites with one mean-value k-point. The search then went on from its low forms and hops in 288 sites with the Γ point. In all it took 148 relaxations and 133 bands in r²SCAN. r²SCAN's barrier is from single points on the deciding structures, at 520 eV with one mean-value k-point. HSE06's adds to each of those the change from r²SCAN to HSE06 in the 96-site cell, where both relaxed the forms and the bands. HSE06 had no search of its own. The barrier has no spin polarisation. Single points at 420 eV, with the searches' k-points, then tested the lowest form and the highest saddle against r²SCAN's triplet and, if that lay under 2.5 eV above, against a start with opposite spins. Warnings about magnetism can come from those. A charged cell has a uniform background, and no correction, which would nearly cancel in a barrier. There is no zero-point, thermal, spin–orbit or added dispersion term.", "known_errors": "Against measured barriers of interstitials, r²SCAN missed 13 in covalent semiconductors, mostly silicon, by 0.11 eV on average (at worst 0.75 too low); 5 of H, Li and He in TiO₂, SnO₂ and In₂O₃ by 0.42 eV on average (at worst 1.15 too low); and 10 loosely measured ones, most in nitrides, by 0.43 eV on average (at worst 1.15 too low). HSE06 did about as well. None was of a halogen or in HfO₂, ZrO₂ or Al₂O₃, and a measured barrier can include trapping or be along a harder direction. The search can miss a lower form or path. A second one, with other random starts and twice the effort, moved 3 of 97 barriers by over 0.1 eV. VASP, on the same structures, came within 0.02 eV of 18 r²SCAN barriers of closed-shell defects in hosts with a gap, on average, and 0.11 at worst.", "doubts": ["Some of these results are doubtful; see the notes after them."], "migration_barrier_eV": {"r2SCAN": 2.0, "HSE06": 1.96}, "r2SCAN_barrier_is_for_travel": "within the (0 0 1) plane", "directions": {"about": "These are r²SCAN's as relaxed, and those by extent count from form A. Directions and planes are in the conventional cell, and stand for their equivalents, which together may span more dimensions than one path does. All but the lowest had a lighter search, and so are upper bounds.", "r2SCAN_barriers_by_extent_of_travel_eV": {"within the (0 0 1) plane": 2.0, "in all three dimensions": 3.44}}, "path": {"about": "Structures and energies here are r²SCAN's as relaxed, before the final single points, and energies count from form A. A letter stands for all of a form's copies by symmetry, and a hop may be taken either way. Up to five of the lowest forms are listed, with those on the path. Other atoms than those named may lie well off their sites.", "forms": {"A": {"r2SCAN_energy_eV": 0.0, "is": "Ga between the sites. Nearest to the guest are 2 O at 1.80 Å and 3 F at 2.17 to 2.24 Å."}, "B": {"r2SCAN_energy_eV": 0.2, "is": "Ga between the sites. Nearest to the guest are 6 O at 2.07 to 2.08 Å."}, "C": {"r2SCAN_energy_eV": 0.22, "is": "Ga between the sites. Nearest to the guest are 4 O at 1.87 to 1.92 Å."}, "D": {"r2SCAN_energy_eV": 0.57, "is": "Ga 0.8 Å from a site of Y, with a displaced Y atom 3.2 Å from it. Nearest to the guest are 4 O at 1.85 to 1.90 Å."}, "E": {"r2SCAN_energy_eV": 1.45, "is": "Ga 0.8 Å from a site of O, with a displaced O atom 1.7 Å from it. Nearest to the guest are 4 O at 1.73 to 1.86 Å."}}, "hops": [{"hop": 1, "between": ["C", "B"], "largest_moves": "Ga by 0.5 Å", "r2SCAN_energies_along_it_eV": [0.22, 0.24, 0.22, 0.21, 0.2]}, {"hop": 2, "between": ["C", "E"], "largest_moves": "Ga by 1.8 Å", "r2SCAN_energies_along_it_eV": [0.22, 0.29, 1.33, 2.0, 1.63, 1.45], "is_the_highest": true}], "a_sequence_of_hops_that_repeats": [1, 2, 2, 1], "at_the_highest_saddle": "Nearest to the guest are 3 O at 1.73 to 1.78 Å.", "r2SCAN_top_of_the_lowest_path_found_that_passes_through_A_as_relaxed_eV": 3.44}, "r2SCAN_as_relaxed_by_sites_in_the_supercell_eV": {"96": 1.75, "288": 2.0, "96, for the larger cell's form and saddle": 1.77}, "structures": {"about": "The cells are the host's r²SCAN ones. The atoms are those within 4.5 Å of the guest, in Å from it, as r²SCAN relaxed them. The saddle needn't lie beside the lowest form.", "space_group": "R-3m (166)", "conventional_cell_ang": [[3.796, 0.0, 0.0], [-1.898, 3.288, 0.0], [0.0, 0.0, 18.905]], "supercell_ang": [[15.185, 0.0, 0.0], [7.593, 13.151, 0.0], [0.0, 0.0, 18.905]], "lowest_form": ["Ga 0.00 0.00 0.00", "O 0.07 0.01 -1.80", "O 0.06 0.01 1.80", "F -1.80 -1.08 0.55", "F -1.80 1.10 -0.56", "F 0.08 -2.17 -0.58", "F 0.09 2.19 0.58", "F 1.97 -1.07 0.59", "F 1.98 1.11 -0.61", "Y -2.00 -1.19 -1.83", "Y -2.00 1.22 1.83", "Y 0.09 -2.38 1.81", "Y 0.09 2.40 -1.81", "Y 2.15 -1.17 -1.80", "Y 2.14 1.20 1.79", "O -3.74 0.01 2.31", "F -3.74 -2.19 -0.70", "O -3.74 0.02 -2.31", "F -3.74 2.22 0.70", "O -1.83 -3.29 2.30", "O -1.83 -3.30 -2.32", "O -1.83 3.31 -2.31", "O -1.83 3.33 2.31", "F 0.08 -4.40 0.69", "F 0.08 4.42 -0.70", "O 1.98 -3.29 -2.30", "O -1.75 -1.04 -4.00", "O -1.75 1.07 3.99", "O 2.00 -3.30 2.31", "O 1.99 3.32 2.30"], "highest_saddle": ["Ga 0.00 0.00 0.00", "O 0.00 -0.57 -1.63", "O -1.55 0.24 0.85", "O 1.55 0.24 0.85", "Y 0.00 -0.91 2.34", "O 0.00 -2.45 0.81", "Y 2.14 0.47 -1.72", "Y -2.14 0.47 -1.72", "F 0.00 1.35 2.70", "F 0.00 1.70 -2.57", "O 1.93 2.49 -0.81", "O -1.93 2.49 -0.81", "Y 0.00 -2.92 -1.49", "Y 1.91 2.65 1.47", "Y -1.91 2.65 1.47", "F 2.03 -1.80 -2.47", "F -2.03 -1.80 -2.47", "O 0.00 3.63 0.89", "F 1.95 -1.79 2.69", "F -1.95 -1.79 2.69", "O 3.79 -0.61 -0.80", "O -3.79 -0.60 -0.80", "Y 0.00 3.69 -1.41", "Y 3.86 -0.71 1.46", "Y -3.86 -0.71 1.46", "F 1.93 0.44 -3.90", "F -1.93 0.44 -3.90", "O 1.85 -3.95 -0.80", "O -1.85 -3.95 -0.80", "F 0.00 -0.73 4.40"]}, "notes_on_the_results": {"doubts": ["In r²SCAN a form with the displaced host atom further from the guest, or the host further rearranged, lies up to 0.4 eV below the lowest compact form. It isn't the zero here, so the barrier may be too low by that much, or the defect may break up before it travels.", "In r²SCAN the search met a form with two or more host atoms on other elements' sites, 2.1 eV under the path's top. It doesn't follow such forms, and a path through them could be lower."]}, "warnings_in_any_run_including_those_set_aside": {"cutoff_below_recommended": "The cutoff of 420 eV is below the recommended 500 eV.", "neb_end_point": "The first end point is at least 1.232 eV higher than another geometry on the same side of the energy maximum, so the barrier from this end point is underestimated."}, "run_times": ["a first look at one charge, with several r²SCAN relaxations side by side, in our DFT code (97 atoms): 209 s on 16 vCPUs (AMD EPYC).", "a stretch of the search, which is many r²SCAN relaxations and elastic bands, in our DFT code, 6 runs (97 to 289 atoms): 877 to 6,587 s each on 16 vCPUs (AMD EPYC, Intel Xeon).", "r²SCAN single point, in our DFT code, 2 runs (97 atoms): 24 to 28 s each on 16 vCPUs (AMD EPYC).", "r²SCAN single point, at the higher cutoff and on the finer mesh, in our DFT code, 2 runs (289 atoms): 119 to 123 s each on 16 vCPUs (AMD EPYC).", "relaxations in r²SCAN and then in HSE06, in our DFT code (97 atoms): 92 s on 16 vCPUs (AMD EPYC).", "elastic bands in r²SCAN and then in HSE06, with their ends' relaxations, in our DFT code (97 atoms): 497 s on 16 vCPUs (AMD EPYC).", "HSE06 single point, in our DFT code (97 atoms): 72 s on 16 vCPUs (AMD EPYC).", "r²SCAN single points that test a closed shell against spin-polarised states, in our DFT code, 3 runs (97 to 289 atoms): 67 to 282 s each on 16 vCPUs (AMD EPYC)."]}